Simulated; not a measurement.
{"formula": "Cu2ZnSnS4", "space_group": "I-4", "property": "lattice thermal conductivity", "of": {"temperature_K": 600}, "method": {"name": "the phonons' Boltzmann equation with three-phonon, four-phonon and isotope scattering, and wave-like tunnelling between branches, on forces from r²SCAN", "program": "The DFT code, phono3py 4.13 and FourPhonon 1.3, with our own scripts for the force constants", "known_error": "In our tests near 300 K, some in PBEsol, crystals that were too anharmonic for this method or had imaginary modes came out at 0.3 to 4 times the measured value."}, "notes": ["Wavevectors q are in the reciprocal axes of the conventional cell.", "The values leave out spin–orbit coupling.", "The remaining notes are on the crystal's structure and ground state.", "r²SCAN puts Cu's and Ag's filled d levels too high, so such a compound's gap is typically 0.6 to 1.1 eV too narrow, and can close."], "caution": "Some of these results are doubtful; see the notes after them.", "structure": {"cell": {"a": 5.414, "c": 10.821}, "sites": [["Cu", "2a", 0, 0, 0], ["Cu", "2c", 0, 0.5, 0.25], ["Zn", "2b", 0, 0, 0.5], ["Sn", "2d", 0, 0.5, 0.75], ["S", "8g", 0.2423, 0.2642, 0.3791]], "relaxed_in": "r²SCAN", "starting_structure": "a measured one from the Crystallography Open Database"}, "values": {"conductivity_W_per_m_K": null}, "measured": ["The measured thermal conductivity of the lattice is 5.1 W/(m K), at room temperature, by the 3-omega method, on a single crystal (Handwerg et al., Materials Research Express, 2020).", "Defects scatter too, so a real sample's value tends to lie below a perfect crystal's."], "ground_state": {"method": "r²SCAN", "program": "dft", "energy_above_hull_meV_per_atom": 2, "magnetic_order": "none"}, "notes_on_the_results": {"notes": ["The conductivity isn't settled, since in displacements as large as thermal motion's at 600 K the cubic forces are 30.8% of the harmonic ones, and we trust force constants of the lattice at rest only up to 30%. Its phonons' widths are on average 5.2% of their frequencies. The fitted force constants give no imaginary phonon.", "The solution itself came to 4.01 W/(m K), as a mean over directions. That and the figures below may be far off, and count as no values. In our tests, crystals that were too anharmonic mostly came out at 0.4 to 0.9 times their measured conductivities, but CuI at 4 times. The force constants were fitted to the forces in 178 randomly displaced supercells, with Born charges found by perturbation theory with r²SCAN.", "By direction, the solution came to 3.97 W/(m K) in the plane of a and b, and 4.10 along c.", "The heat capacity is 2.04 MJ/(m³ K). In displacements as large as classical thermal motion's, the cubic forces are 31% of the harmonic ones. The strongest bonds set that figure, which says little of a loosely held atom. Over all the modes, most of which carry little heat, the phonons' widths are on average 5.2% of their frequencies, and would be 3.3% without four-phonon scattering. Four-phonon collisions make 28% of the scattering of those that carry the heat.", "Half of the heat is carried by phonons below 35 cm⁻¹, and nine tenths below 70, in a spectrum that reaches 358 and whose widest gap runs from 167 to 237. Half is carried by free paths of over 85 nm, in modes that hold 0.39% of the heat capacity. Half is carried by phonons that are faster than 2.6 km/s, and half by those that live longer than 33 ps. These medians follow whichever modes still carry the heat, so more scattering can raise them.", "By frequency, 17% of the heat is carried below 20 cm⁻¹, and from there, in steps of 10 cm⁻¹, the shares are 22, 16, 21, 9, 5, 3, 2 and 1%, with 4% above 100. By branch, counted from the lowest at each wavevector, the first 6 carry 38, 32, 21, 1, 1 and 2%, and the other 18 together 6%.", "These are the 8 modes with the largest shares of the heat on this mesh of 1,210 wavevectors, each with its number of equivalent wavevectors, its frequency, speed and lifetime, and their joint share: branch 3 at q = (1/11, 0, 0), ×4, 26 cm⁻¹, 4.6 km/s, 73 ps, 6.2%; branch 3 at q = (1/11, 0, 1/5), ×8, 43 cm⁻¹, 4.9 km/s, 24 ps, 4.2%; branch 1 at q = (1/11, 0, 0), ×4, 16 cm⁻¹, 2.9 km/s, 120 ps, 4.1%; branch 2 at q = (1/11, 0, 0), ×4, 17 cm⁻¹, 2.9 km/s, 110 ps, 3.8%; branch 1 at q = (1/11, 0, 1/5), ×8, 17 cm⁻¹, 2.0 km/s, 110 ps, 3.4%; branch 2 at q = (1/11, 0, 1/5), ×8, 26 cm⁻¹, 3.0 km/s, 46 ps, 3.0%; branch 3 at q = (0, 0, 1/5), ×2, 30 cm⁻¹, 4.7 km/s, 59 ps, 3.0%; branch 3 at q = (1/11, 1/11, 0), ×4, 40 cm⁻¹, 4.9 km/s, 34 ps, 2.8%. The modes nearest Γ also stand for the longer waves that the mesh misses, so their shares, and those of the lowest frequencies, depend on the mesh. The four-phonon rates are sampled at random, so the lifetime and share of a mode that is scattered mostly that way can be far off.", "It would be 40% higher without four-phonon scattering, the same with one isotope of each element, and the same by relaxation times, which treat every collision as resisting the flow. Tunnelling between modes gives 5% of it, or 0.21 W/(m K), which is left out of the shares of the heat above. Tunnelling isn't calculated again for any figure in grains, with one isotope or without four-phonon scattering. Our own correction for the longest sound waves, which phono3py's mesh samples poorly, gives 16% of the conductivity. In grains of 100 nm, whose walls scatter every phonon, it is 2.22 W/(m K), or 55% as much.", "At 600 K its phonons are strongly damped. Heat then also shifts their frequencies, which is left out, and can change the value by a third or more.", "A separate calculation of its harmonic spectrum, by frozen waves, found no imaginary mode at its own wavevectors."]}, "run_times": {"this_property": ["Drawing of randomly displaced supercells: 1 s on 4 vCPUs (Intel Xeon).", "r²SCAN single point, 182 runs: from 15 s (24 atoms, 32 k-points) to 2.2 min (40 atoms, 72 k-points) on 16 vCPUs, summing to 1.7 h.", "r²SCAN DFPT permittivity and Born charges with their ground state (8 atoms, 245 k-points, 5,280-point non-uniform k-mesh for the field's response in a reduced basis): 33 min on 32 vCPUs (AMD EPYC).", "phono3py and FourPhonon, phonon Boltzmann transport with three-phonon scattering and randomly sampled four-phonon processes, after a fit of force constants to given forces (8 atoms, 1,210 three-phonon q-points): 3.5 min on 16 vCPUs (AMD EPYC).", "Together these used 47 vCPU-hours."]}}